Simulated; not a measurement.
{"formula": "KIn3Cr2O8(OH)6", "space_group": "R-3m", "property": "Seebeck coefficient against doping and temperature", "of": {"carriers": "electrons"}, "method": {"name": "Boltzmann equation at a constant relaxation time, on HSE06's bands with spin–orbit coupling, as our own script fitted them to its levels and r²SCAN's", "program": "The DFT code and BoltzTraP2 26.3.1", "known_error": "In our only tests with gaps over 1 eV in r²SCAN, on three oxides and TiCoSb, whose gaps reach 2.2 eV, it fell short of all 14 measured coefficients, typically by a third."}, "notes": ["BoltzTraP2 interpolated the bands from 32 k-points that symmetry leaves distinct, and misses further points near the edges by about 2 meV.", "Each mass is that of one parabolic band with as many electrons and the same conductivity or Seebeck coefficient.", "The values without an axis are for grains of all orientations side by side.", "While one sign of carrier conducts, the coefficient depends on how the relaxation time changes with energy, and not on its length. The second set of values has scattering in proportion to the density of states, which in doped crystals missed measurements by more, nearly always falling short, and sometimes had the wrong sign.", "Doping only moves the Fermi level in the static crystal's bands, which is crude at 10²¹ per cm³. Phonon drag and polarons are left out, and whether the crystal can be so doped or so heated isn't calculated.", "The remaining notes are on the crystal's structure and ground state.", "In a chromate or an alkali metal's vanadate, the gap in r²SCAN can be too wide, as four were by 15 to 23% in our tests."], "caution": "Some of these results are doubtful; see the notes after them.", "structure": {"cell": {"a": 7.824, "c": 17.673}, "sites": [["K", "3a", 0, 0, 0], ["In", "9d", 0.5, 0, 0.5], ["Cr", "6c", 0, 0, 0.3169], ["O", "6c", 0, 0, 0.4087], ["O", "18h", 0.1139, 0.8861, 0.7157], ["O", "18h", 0.127, 0.873, 0.1327], ["H", "18h", 0.1385, 0.8615, 0.5519]], "relaxed_in": "r²SCAN", "starting_structure": "a calculated one from the Materials Cloud three-dimensional crystals database, as copied in the data set Massive Atomic Diversity"}, "values": {"net_doping_per_cm3": [1e+18, 1e+19, 1e+20, 1e+21], "seebeck_coefficient_microvolt_per_K": {"300 K": [-764, -565, -367, -168], "600 K": [-811, -612, -414, -214], "900 K": [-834, -636, -437, -237]}, "seebeck_coefficient_with_scattering_by_density_of_states_microvolt_per_K": {"300 K": [-741, -543, -345, -150], "600 K": [-798, -600, -402, -203], "900 K": [-824, -626, -428, -228]}, "seebeck_coefficient_by_axis_microvolt_per_K": {"a": {"300 K": [-771, -572, -373, -173], "600 K": [-817, -618, -420, -220], "900 K": [-842, -643, -445, -245]}, "c": {"300 K": [-756, -558, -359, -162], "600 K": [-803, -605, -406, -206], "900 K": [-824, -626, -427, -226]}}, "conductivity_over_relaxation_time_1e18_per_ohm_m_s": {"300 K": [0.0042, 0.042, 0.42, 3.8], "600 K": [0.0027, 0.027, 0.27, 2.5], "900 K": [0.0019, 0.019, 0.19, 1.8]}, "conductivity_over_relaxation_time_by_axis_1e18_per_ohm_m_s": {"a": {"300 K": [0.0033, 0.033, 0.33, 3.1], "600 K": [0.0022, 0.022, 0.22, 2.1], "900 K": [0.0016, 0.016, 0.16, 1.5]}, "c": {"300 K": [0.006, 0.06, 0.6, 5.3], "600 K": [0.0037, 0.037, 0.36, 3.3], "900 K": [0.0025, 0.025, 0.25, 2.3]}}, "fermi_level_above_the_conduction_band_bottom_eV": {"300 K": [-0.18, -0.12, -0.06, 0.0], "600 K": [-0.41, -0.29, -0.17, -0.05], "900 K": [-0.65, -0.48, -0.3, -0.11]}, "conductivity_mass_in_electron_masses": {"300 K": [6.6, 6.6, 6.7, 7.3], "600 K": [10, 10, 10, 11], "900 K": [15, 15, 15, 16]}, "seebeck_mass_in_electron_masses": {"300 K": [8.1, 8.1, 8.0, 7.2], "600 K": [5.8, 5.8, 5.8, 5.4], "900 K": [4.7, 4.7, 4.6, 4.4]}, "highest_power_factor_over_relaxation_time_1e10_W_per_m_K2_s": {"300 K": 11, "600 K": 11, "900 K": 10}, "doping_at_that_power_factor_per_cm3": {"300 K": 8e+20, "600 K": 1e+21, "900 K": 1e+21}, "seebeck_coefficient_at_that_power_factor_microvolt_per_K": {"300 K": -188, "600 K": -214, "900 K": -237}, "gap_of_these_bands_eV": 4.06}, "ground_state": {"method": "r²SCAN", "program": "dft", "energy_above_hull_meV_per_atom": 0, "magnetic_order": "none"}, "notes_on_the_results": {"notes": ["The electrons are so heavy that they may hop rather than move in bands, which the calculation assumes.", "The bands are r²SCAN's, corrected by a fit to HSE06's own levels at 34 k-points. Near the edges the fit misses a point that is left out of it by about 4 meV, on average.", "The bands have a gap of 4.06 eV, against a gap of 2.93 eV in r²SCAN with spin–orbit coupling.", "Within 0.3 eV of their bottom, the conduction bands have minima at Γ (one valley), at Γ (one valley, 0.01 eV higher), at the zone-boundary point k = (0.5, 0, 0.5) (one valley, 0.17 eV higher) and at the zone-boundary point k = (0.5, 0, 0.5) (one valley, 0.22 eV higher). Here k is in the reciprocal axes of the conventional cell. Valleys with a barrier of under 15 meV between them count as one.", "The highest power factor is sought among the dopings of 10¹⁷ to 10²¹ per cm³ that give the coefficient the carriers' own sign, and leave the Fermi level within 0.5 eV of the gap. At 600 and 900 K it is still rising at one of those limits."]}, "run_times": {"this_property": ["r²SCAN+SOC single point with band energies, 3 runs (26 atoms, 3×3×3 k-mesh): from 8 s (bands at 4 k-points) to 28 s (bands at 41 k-points) on 16 vCPUs, summing to 53 s.", "Gaussian-process model of a hybrid's correction to the bands, 3 runs: 1 to 3 s each on 4 vCPUs (Intel Xeon), summing to 5 s.", "HSE06+SOC single point with band energies, 3 runs (26 atoms, 16 k-points, light settings): from 67 s (bands at 9 k-points) to 2.8 min (bands at 12 k-points) on 32 vCPUs, summing to 5.4 min.", "BoltzTraP2, band interpolation and Boltzmann transport (26 atoms, 16 bands, 32 irreducible k-points): 8 s on 4 vCPUs (Intel Xeon).", "BoltzTraP2, band interpolation and search for valleys (26 atoms, 16 bands, 32 irreducible k-points): 3 s on 4 vCPUs (Intel Xeon).", "Together these used 3.1 vCPU-hours."]}}